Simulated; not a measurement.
{"formula": "Y2Cu3Zn5", "space_group": "P-4m2", "property": "Bader charges", "method": {"name": "r²SCAN, with Bader's analysis of the density", "program": "our DFT code", "known_error": "In our tests on over 100 crystals, our DFT code's and VASP's mean charges of an element differed by 0.01 e in the median, and by about 0.3 e at most, in perchlorates, where our DFT code's match a calculation with all the electrons."}, "notes": ["Sites are numbered by element in the order of the structure's list, and are given only where an element's atoms differ by 0.05 e or more.", "A Bader charge is not an oxidation state: in a salt it's usually smaller, and in an alloy it also counts how the atoms share the space.", "Our own script averages the atoms' charges, and gives any maximum of the density on a bond between two like atoms of a non-metal or metalloid to those atoms.", "Electrons between the atoms, as in an electride, count as an atom's unless the density has a maximum there."], "structure": {"cell": {"a": 3.968, "c": 10.725}, "sites": [["Y", "2g", 0, 0.5, 0.239], ["Cu", "1a", 0, 0, 0], ["Cu", "2g", 0, 0.5, 0.8674], ["Zn", "1b", 0.5, 0.5, 0], ["Zn", "1c", 0.5, 0.5, 0.5], ["Zn", "1d", 0, 0, 0.5], ["Zn", "2g", 0, 0.5, 0.6448]], "relaxed_in": "r²SCAN", "starting_structure": "a calculated one from the Alexandria database"}, "values": {"mean_charges_e": {"Y": 1.73, "Cu": -0.6, "Zn": -0.33}, "charges_of_unlike_sites_e": {"Cu1": -0.37, "Cu2": -0.72, "Zn1": -0.12, "Zn2": -0.22, "Zn3": -0.23, "Zn4": -0.54}, "mean_basin_volumes_Å3": {"Y": 16.1, "Cu": 16.8, "Zn": 17.2}}, "ground_state": {"method": "r²SCAN", "program": "our DFT code", "energy_above_hull_meV_per_atom": 80, "magnetic_order": "none"}, "run_times": {"this_property": ["Our DFT code, r²SCAN single point with Bader charges (10 atoms, 486 k-points): 78 s on 4 vCPUs (Intel Xeon)."]}}